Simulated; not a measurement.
{"formula": "RbPbPO4", "space_group": "P2_1/m", "property": "refractive index and optical absorption", "method": {"name": "r²SCAN by independent particles, moved to HSE06's gap, without excitons, local fields, phonons or spin–orbit coupling", "program": "dft", "known_error": "In our tests on 54 crystals with direct gaps over 1.2 eV, it missed the refractive index measured below the gap by 3% on average, while Abbe numbers were about a quarter too high, and absorption near the edge was often only half the measured."}, "notes": ["If p, d or f levels of Pb form a band edge, spin–orbit coupling mixes them, which can brighten a weak or forbidden transition, though not one that parity forbids, and can shrink the spread between polarisations.", "The onsets share the error of HSE06's gap. In our tests on 56 compounds of Tl, Pb or Bi, HSE06 without spin–orbit coupling missed the measured gap by 0.5 eV on average, and was usually too wide.", "Coordinates of k are in the reciprocal axes of the conventional cell.", "The remaining notes are on the crystal's structure and ground state.", "The gap in r²SCAN is typically 20 to 30% too narrow, by our tests.", "With spin–orbit coupling a gap in r²SCAN is usually too narrow, so it needn't be nearer the real one than the gap without."], "caution": "Some of these results are doubtful; see the notes after them.", "structure": {"cell": {"a": 6.166, "b": 5.721, "c": 7.797, "beta": 111.84}, "sites": [["Rb", "2e", 0.1927, 0.25, 0.4584], ["Pb", "2e", 0.2898, 0.25, 1.0049], ["P", "2e", 0.7602, 0.25, 0.8023], ["O", "2e", 0.9161, 0.25, 0.0137], ["O", "2e", 0.9202, 0.25, 0.6918], ["O", "4f", 0.3978, 0.5302, 0.2409]], "relaxed_in": "r²SCAN", "starting_structure": "a calculated one from the Alexandria database"}, "values": {"refractive_index_at_long_wavelengths": 1.74, "electronic_permittivity": 3.02, "refractive_index_at_589_nm": 1.77, "refractive_index_at_589_nm_by_polarisation": {"nearly perpendicular to the ab plane": 1.74, "along b": 1.77, "at 9° from a": 1.79}, "birefringence_at_long_wavelengths": 0.041, "birefringence_at_589_nm": 0.047, "abbe_number": 35, "onset_of_direct_absorption_at_1_per_μm_eV": 4.87, "onset_above_band_gap_eV": 0.02, "onset_of_direct_absorption_at_10_per_μm_eV": 5.68, "direct_absorption_at_589_nm_per_μm": 0, "efficiency_of_an_ideal_solar_cell_0.5_μm_thick_by_direct_absorption_percent": 0.0}, "ground_state": {"method": "r²SCAN", "program": "dft", "energy_above_hull_meV_per_atom": 19, "magnetic_order": "none"}, "notes_on_the_results": {"notes": ["Every transition is moved up by 0.76 eV, which makes the least direct gap 4.87 eV, as in HSE06. The band gap in HSE06 is 4.84 eV, and without phonons nothing is absorbed between the two.", "The transition across r²SCAN's least direct gap, at a point near k = (0.5, 0.36, −0.04), is weak: its Kane energy 2|p|²/m is 0.52 eV, as a mean over polarisations. The first transition at that point whose mean Kane energy is 1 eV or more lies 1.07 eV higher.", "Some polarisation reaches 1 per μm at 4.87 eV, and at 5.25 eV all of them do, a spread of 0.38 eV. The first polarisation lies nearly perpendicular to the bc plane and the last at 10° from c, 88° apart.", "Up to 12 eV, the mean ε₂, smoothed by 0.1 eV, has peaks of 3.2 at 7.1 eV, 1.9 at 9.8 eV and 2.1 at 10.8 eV.", "Spin–orbit coupling, which is left out, narrows the least direct gap by 0.26 eV, and may move the onsets by as much.", "The remaining notes are on the crystal's structure and ground state.", "The crystal lies 19 meV per atom above another structure of this formula, one built by analogy with a form of RbBaPO₄, in space group Pnma."]}, "run_times": {"this_property": ["HSE06 single point with band energies (14 atoms, 24 k-points, bands at 7 k-points): 12 s on 16 vCPUs (AMD EPYC).", "r²SCAN single point with independent-particle optics (14 atoms, 72 k-points, 36-point k-mesh for the optics, 103 bands, k·p interpolation between the k-points): 26 s on 4 vCPUs (Intel Xeon).", "r²SCAN single point with independent-particle optics (14 atoms, 72 k-points, 1 k-point for the optics, 28 empty bands): 18 s on 4 vCPUs (AMD EPYC).", "Together these used 6.1 vCPU-minutes."]}}